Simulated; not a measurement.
{"material": "amorphous SiO₂/largely crystalline HfO₂ with an oxide layer of Te, at 10.9×10¹⁴ cations/cm²", "family": "thinner and thicker dipole layers between amorphous silica and largely crystalline hafnia", "design": {"dopant": "Te", "codopant": null, "share": 50, "cations": 12}, "added_cations_1e14_per_cm2": {"Te": 10.88}, "method": "Learned potentials made this structure. NEP89 quenched the two films, and PET-MAD relaxed them, and then, with every mass set to 25 u, melted the middle of the stack at 5000 K, held it at 3200 K for 4.5 ps, cooled it to 1400 K in 9 ps and then to 100 K, and relaxed it. r²SCAN at 500 eV (PAW, Γ point, dipole correction) then relaxed it for up to 12 steps, towards 0.12 eV/Å. Atoms tagged 0 stayed where the potentials put them, and those tagged 2 moved as one body. The undoped stacks' and crystalline oxides' values were calculated beforehand in the DFT code, with the same PAW files. A threshold shift is the vacuum step of a blank, which is the same stack with a layer of HfO₂, less this stack's. The blank's layer has as many cations as this one. What HSE06 adds to the blank is taken from a blank with eight. No cell was tested for whether bonds still join the silica to the hafnia.", "check_against_measurements": "At this dose the method failed its check. With La, Al and Y, mean shifts from the blank were 0.37 V off, where predicting no shift gives 0.29, though the three came out in the measured order. From the stack with no layer, which wasn't the check's zero, they were 0.20 V off. The measured values were interpolated or scaled from other doses, and the other elements and quantities are unchecked at this one. No measured shift was compared for Te.", "limits": "There is no silicon channel, gate metal or fixed charge, and the layer was put at the interface by hand. The potentials have no explicit long-range electrostatics. PET-MAD's energies favour large dipoles more than r²SCAN's do, so it probably exaggerates differences between layers. The slab's free faces can set its gap. The melt's height is fixed by an assumed volume for each oxide, which the added thickness mostly repeats.", "note": "This is one small glass. Its step scatters from glass to glass by 0.6 to 1.2 V, depending on the layer, so only the mean of many is a prediction. A state's shares are as the DFT code divides it among the atoms, and another division would give other shares.", "zero_of_the_shifts": "The blank only adds HfO₂ to HfO₂, which should shift nothing, yet its vacuum step lies 0.41 ± 0.05 V from that of the stack with no layer, for an unknown cause. So the zero of these shifts is unsure by about that much, and those from the blank were mostly more negative than the measured ones.", "threshold_shift_of_all_cells_V": {"mean": -0.941, "standard_error": 0.08, "cells": 128, "mean_from_the_stack_with_no_layer": -0.531}, "r2SCAN": {"vacuum_step_hafnia_less_silica_eV": 0.288, "slab_gap_eV": 2.472, "highest_filled_state_shares": {"O": 0.95, "Si": 0.0, "Hf": 0.05, "Te": 0.0}, "lowest_empty_state_shares": {"O": 0.46, "Si": 0.02, "Hf": 0.02, "Te": 0.5}, "threshold_shift_V": -1.032, "largest_force_left_eV_per_angstrom": 0.175, "dopants": {"Te": {"effective_coordination_number": 3.28, "oxygen_bond_angstrom": 1.918, "share_of_its_oxygens_on_Si": 0.22, "share_of_its_oxygens_on_Hf": 0.57}}, "Si_O_Si_bridges": 43, "oxygens_on_one_Si": 10, "O_O_bonds": 0}, "structure_from_the_learned_potentials": {"cell_angstrom": [10.5, 10.5, 32.0], "elements": "O O O Si O Si O Si O O O Si Si O Si O Si O O Si O O O Si Si O O O Si Si O Si O Si O Si O Si O Si O O Si O Si O O O O Si O O O O O O O O O O Si O Si O Si O O O O O Si O Hf Hf O Hf O O O O O O Hf O Hf Hf O Hf O Hf O O O O O Hf Hf Hf O O Hf O Hf O O O O Hf Hf O O O Hf O O O Hf O O Hf O O O Hf O O O O O O Hf O Hf O O O Hf O O Hf O O Hf O O O O Te O O Te Te O O O Te O O O O O O O O Te Te O Te O Te Te O Te O O Te O O O Te", "tags": "111010011010001111101001000000111001010101100100101101010011110010001110222112122122121111221112111212121121212122121122212221212111212212121221111111111111111111111111111111111111", "positions_angstrom": [[2.49, 5.85, 10.111], [3.513, 1.537, 11.771], [4.635, 0.086, 9.964], [3.048, 6.274, 8.642], [5.54, 5.558, 9.852], [3.704, 4.766, 6.176], [3.866, 1.414, 7.687], [3.454, 0.064, 11.081], [0.171, 8.845, 13.827], [5.513, 8.206, 5.562], [6.588, 4.699, 12.239], [8.765, 9.824, 6.494], [5.03, 0.634, 8.504], [2.208, 0.648, 5.738], [9.07, 10.353, 15.898], [7.435, 10.109, 10.807], [5.628, 7.025, 9.192], [8.492, 8.315, 12.261], [8.63, 1.635, 10.003], [8.962, 6.721, 6.686], [4.397, 8.213, 14.615], [8.94, 5.704, 7.965], [10.147, 10.12, 5.65], [3.259, 5.54, 12.954], [7.987, 1.631, 8.481], [7.657, 6.452, 5.715], [0.04, 3.918, 9.122], [5.44, 9.821, 7.612], [5.764, 9.775, 6.005], [8.961, 4.293, 8.762], [9.794, 9.021, 16.514], [7.085, 8.689, 11.473], [0.749, 1.524, 9.078], [3.611, 1.467, 6.086], [2.461, 5.691, 5.573], [4.469, 8.287, 12.969], [8.666, 0.412, 7.684], [8.934, 0.202, 10.686], [1.766, 6.825, 7.82], [0.9, 10.421, 9.227], [6.324, 6.992, 7.759], [7.869, 4.339, 9.991], [3.754, 3.02, 11.131], [6.371, 1.542, 8.554], [6.106, 6.777, 6.154], [8.43, 9.958, 14.434], [8.414, 3.063, 7.832], [5.112, 5.533, 5.75], [2.111, 10.256, 10.268], [1.471, 6.856, 6.211], [6.559, 7.82, 10.243], [9.987, 9.87, 9.81], [4.819, 0.511, 5.41], [4.109, 6.822, 12.383], [8.879, 8.308, 7.09], [5.28, 3.167, 10.554], [3.632, 4.993, 7.797], [3.628, 3.132, 5.764], [3.625, 9.463, 12.258], [0.44, 2.864, 11.49], [9.343, 9.415, 13.173], [6.013, 8.666, 12.664], [1.202, 9.896, 6.156], [1.726, 8.403, 5.677], [6.359, 4.422, 10.671], [1.096, 9.805, 7.761], [4.09, 7.516, 8.84], [7.354, 10.024, 5.678], [3.653, 5.396, 14.525], [2.554, 3.164, 10.02], [0.964, 2.862, 9.928], [10.402, 6.494, 5.944], [4.197, 9.369, 26.156], [9.454, 9.364, 26.168], [5.344, 0.616, 26.59], [2.923, 9.49, 22.453], [1.339, 4.056, 22.809], [0.417, 2.364, 24.772], [7.037, 0.642, 22.937], [5.669, 5.868, 24.771], [5.34, 4.118, 26.585], [2.786, 9.014, 20.447], [4.193, 5.865, 26.156], [8.2, 2.364, 24.585], [7.768, 2.393, 22.235], [1.535, 0.616, 25.054], [6.861, 4.057, 23.01], [9.924, 8.159, 18.625], [6.038, 2.528, 21.15], [3.393, 6.332, 22.5], [0.42, 9.365, 24.773], [8.195, 5.867, 24.585], [1.634, 0.556, 22.853], [0.054, 8.562, 20.526], [9.441, 10.278, 18.902], [1.529, 7.614, 25.05], [2.827, 7.175, 19.387], [1.486, 2.3, 21.825], [7.919, 1.458, 20.088], [2.903, 0.62, 26.529], [0.162, 7.543, 15.365], [0.097, 7.61, 26.583], [0.253, 5.205, 21.452], [5.339, 7.616, 26.587], [10.275, 6.16, 19.569], [4.414, 7.993, 22.637], [8.158, 0.616, 26.547], [6.095, 9.34, 22.319], [4.194, 2.365, 26.158], [9.019, 4.212, 21.824], [2.942, 5.862, 24.567], [9.549, 0.237, 12.205], [1.531, 4.114, 25.051], [2.948, 9.376, 24.568], [6.931, 7.566, 22.98], [5.675, 9.369, 24.777], [6.042, 7.118, 19.248], [8.113, 9.371, 21.309], [2.9, 4.117, 26.524], [9.451, 2.361, 26.168], [0.414, 5.863, 24.768], [7.017, 5.951, 20.501], [8.154, 7.616, 26.542], [6.785, 4.116, 25.067], [0.096, 4.113, 26.586], [9.947, 1.653, 21.487], [2.947, 2.363, 24.567], [8.636, 4.102, 17.628], [2.9, 7.618, 26.519], [1.256, 0.832, 19.892], [7.358, 10.09, 19.357], [4.442, 6.52, 20.364], [9.449, 5.862, 26.167], [1.435, 3.122, 16.856], [8.153, 4.115, 26.541], [8.203, 9.373, 24.586], [7.676, 5.766, 22.346], [0.101, 0.613, 26.588], [1.796, 7.691, 22.973], [6.789, 0.617, 25.071], [3.265, 2.351, 20.949], [5.674, 2.366, 24.778], [6.784, 7.617, 25.068], [9.495, 6.81, 22.19], [9.221, 4.812, 12.707], [5.402, 1.806, 15.896], [1.668, 5.882, 12.797], [1.428, 1.732, 15.686], [4.28, 7.731, 18.05], [1.491, 8.667, 18.351], [9.703, 2.948, 12.955], [6.949, 4.198, 16.95], [9.237, 6.453, 14.66], [5.712, 0.232, 18.288], [7.351, 4.406, 14.98], [0.414, 4.955, 18.148], [7.866, 8.217, 18.631], [0.732, 3.658, 20.219], [0.976, 8.09, 11.135], [10.324, 6.634, 17.191], [1.815, 0.363, 17.023], [4.524, 0.029, 22.267], [5.943, 8.936, 20.292], [4.301, 4.528, 22.323], [5.826, 0.133, 16.408], [9.7, 8.751, 22.165], [3.587, 4.133, 12.276], [0.84, 6.322, 11.066], [7.787, 0.274, 16.827], [4.626, 3.633, 20.713], [7.74, 5.728, 13.621], [2.11, 7.349, 15.667], [3.861, 6.796, 15.888], [0.478, 3.226, 14.228], [2.068, 6.088, 20.991], [9.824, 1.608, 19.541], [6.383, 5.918, 17.498], [2.193, 5.678, 18.147], [10.029, 1.149, 15.747], [2.482, 10.281, 18.823]]}, "structure_after_r2SCAN": {"cell_angstrom": [10.5, 10.5, 32.0], "elements": "O O O Si O Si O Si O O O Si Si O Si O Si O O Si O O O Si Si O O O Si Si O Si O Si O Si O Si O Si O O Si O Si O O O O Si O O O O O O O O O O Si O Si O Si O O O O O Si O Hf Hf O Hf O O O O O O Hf O Hf Hf O Hf O Hf O O O O O Hf Hf Hf O O Hf O Hf O O O O Hf Hf O O O Hf O O O Hf O O Hf O O O Hf O O O O O O Hf O Hf O O O Hf O O Hf O O Hf O O O O Te O O Te Te O O O Te O O O O O O O O Te Te O Te O Te Te O Te O O Te O O O Te", "tags": "111010011010001111101001000000111001010101100100101101010011110010001110222112122122121111221112111212121121212122121122212221212111212212121221111111111111111111111111111111111111", "positions_angstrom": [[2.472, 5.856, 10.1], [3.506, 1.556, 11.762], [4.629, 0.093, 9.958], [3.048, 6.274, 8.642], [5.528, 5.554, 9.846], [3.704, 4.766, 6.176], [3.866, 1.414, 7.687], [3.45, 0.085, 11.08], [0.181, 8.855, 13.824], [5.513, 8.206, 5.562], [6.591, 4.703, 12.228], [8.765, 9.824, 6.494], [5.03, 0.634, 8.504], [2.208, 0.648, 5.738], [9.035, 10.329, 15.819], [7.428, 10.109, 10.807], [5.626, 7.019, 9.194], [8.516, 8.298, 12.21], [8.626, 1.628, 9.999], [8.962, 6.721, 6.686], [4.353, 8.26, 14.598], [8.94, 5.704, 7.965], [10.147, 10.12, 5.65], [3.225, 5.551, 12.938], [7.987, 1.631, 8.481], [7.657, 6.452, 5.715], [0.04, 3.918, 9.122], [5.44, 9.821, 7.612], [5.764, 9.775, 6.005], [8.961, 4.293, 8.762], [9.759, 9.018, 16.437], [7.092, 8.679, 11.462], [0.731, 1.525, 9.067], [3.611, 1.467, 6.086], [2.461, 5.691, 5.573], [4.457, 8.298, 12.963], [8.666, 0.412, 7.684], [8.93, 0.192, 10.68], [1.766, 6.825, 7.82], [0.893, 10.425, 9.228], [6.324, 6.992, 7.759], [7.855, 4.342, 9.969], [3.749, 3.032, 11.109], [6.371, 1.542, 8.554], [6.106, 6.777, 6.154], [8.393, 9.931, 14.358], [8.414, 3.063, 7.832], [5.112, 5.533, 5.75], [2.108, 10.273, 10.26], [1.471, 6.856, 6.211], [6.573, 7.817, 10.221], [9.979, 9.859, 9.792], [4.819, 0.511, 5.41], [4.07, 6.844, 12.371], [8.879, 8.308, 7.09], [5.278, 3.161, 10.538], [3.632, 4.993, 7.797], [3.628, 3.132, 5.764], [3.636, 9.496, 12.257], [0.43, 2.85, 11.486], [9.362, 9.394, 13.139], [6.01, 8.642, 12.639], [1.202, 9.896, 6.156], [1.726, 8.403, 5.677], [6.352, 4.418, 10.67], [1.096, 9.805, 7.761], [4.09, 7.516, 8.84], [7.354, 10.024, 5.678], [3.581, 5.38, 14.49], [2.548, 3.154, 9.993], [0.956, 2.856, 9.931], [10.402, 6.494, 5.944], [4.116, 9.349, 26.026], [9.373, 9.344, 26.038], [5.263, 0.596, 26.46], [2.833, 9.454, 22.333], [1.248, 4.023, 22.642], [0.337, 2.344, 24.642], [6.955, 0.628, 22.793], [5.589, 5.848, 24.641], [5.259, 4.099, 26.455], [2.702, 8.974, 20.324], [4.112, 5.846, 26.025], [8.119, 2.344, 24.455], [7.661, 2.378, 22.105], [1.454, 0.596, 24.924], [6.775, 4.048, 22.872], [9.826, 8.132, 18.528], [5.913, 2.506, 21.04], [3.317, 6.308, 22.395], [0.34, 9.346, 24.643], [8.114, 5.848, 24.454], [1.552, 0.543, 22.708], [-0.043, 8.596, 20.437], [9.338, 10.282, 18.778], [1.449, 7.595, 24.92], [2.701, 7.123, 19.262], [1.387, 2.251, 21.699], [7.813, 1.422, 19.968], [2.823, 0.601, 26.399], [0.2, 7.518, 15.359], [0.016, 7.59, 26.453], [0.156, 5.28, 21.396], [5.259, 7.596, 26.457], [10.164, 6.185, 19.502], [4.334, 7.964, 22.495], [8.077, 0.596, 26.417], [5.995, 9.325, 22.172], [4.114, 2.346, 26.028], [8.958, 4.248, 21.716], [2.862, 5.842, 24.436], [9.571, 0.225, 12.181], [1.45, 4.094, 24.921], [2.868, 9.357, 24.438], [6.84, 7.561, 22.853], [5.594, 9.349, 24.646], [6.012, 7.075, 19.128], [7.994, 9.339, 21.153], [2.819, 4.097, 26.394], [9.371, 2.342, 26.038], [0.334, 5.843, 24.638], [6.948, 5.976, 20.41], [8.074, 7.597, 26.411], [6.704, 4.097, 24.937], [0.016, 4.093, 26.456], [9.851, 1.708, 21.332], [2.866, 2.344, 24.437], [8.132, 3.611, 17.626], [2.82, 7.598, 26.389], [1.137, 0.833, 19.762], [7.221, 10.087, 19.184], [4.355, 6.512, 20.156], [9.368, 5.842, 26.037], [1.303, 2.998, 16.971], [8.073, 4.095, 26.411], [8.123, 9.354, 24.455], [7.601, 5.768, 22.262], [0.02, 0.593, 26.458], [1.713, 7.652, 22.842], [6.708, 0.597, 24.94], [3.136, 2.349, 20.771], [5.593, 2.346, 24.647], [6.704, 7.597, 24.938], [9.407, 6.864, 22.108], [9.206, 4.79, 12.602], [5.573, 1.882, 15.728], [1.63, 5.879, 12.732], [1.363, 1.724, 15.691], [4.131, 7.682, 17.796], [1.401, 8.66, 18.257], [9.688, 2.958, 12.95], [6.64, 4.14, 16.771], [9.332, 6.436, 14.517], [5.584, 0.203, 18.058], [7.516, 4.379, 14.926], [0.286, 4.847, 18.186], [7.767, 8.229, 18.495], [0.615, 3.822, 19.978], [1.032, 8.114, 11.134], [10.236, 6.66, 17.132], [1.783, 0.29, 16.894], [4.418, 0.008, 22.12], [5.824, 8.948, 20.124], [4.205, 4.504, 22.137], [5.82, 0.165, 16.198], [9.576, 8.805, 22.045], [3.575, 4.171, 12.213], [0.83, 6.36, 11.035], [7.728, 0.208, 16.736], [4.523, 3.597, 20.548], [7.786, 5.719, 13.601], [2.144, 7.302, 15.69], [3.911, 6.805, 15.877], [0.46, 3.269, 14.2], [1.997, 6.091, 20.879], [9.682, 1.582, 19.391], [6.43, 5.908, 17.449], [2.033, 5.557, 18.128], [9.974, 1.136, 15.662], [2.387, 10.262, 18.745]]}, "run_times": ["melt and quench of 2 cells with the learned potential PET-MAD, 64 runs (180 atoms): 2,871 to 10,060 s each on 4 vCPUs (AMD EPYC, Intel Xeon).", "r²SCAN relaxation, 128 runs (180 atoms): 181 to 1,734 s each on 16 vCPUs (AMD EPYC, Intel Xeon).", "HSE06 single point, 4 runs (180 atoms): 1,315 to 2,470 s each on 16 vCPUs (Intel Xeon)."]}